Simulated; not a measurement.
{"formula": "CuB4O7", "space_group": "Cmcm", "property": "refractive index and optical absorption", "method": {"name": "r²SCAN by independent particles, moved to HSE06's gap, without excitons, local fields, phonons or spin–orbit coupling", "program": "dft", "known_error": "We have no test on magnets, and in our tests on 54 other crystals with direct gaps over 1.2 eV, it missed the refractive index measured below the gap by 3% on average."}, "notes": ["The onsets share the error of HSE06's gap. In our tests on nine magnetic oxides of copper, HSE06's gap was always wider than the measured one, by 1.4 eV on average.", "The remaining notes are on the crystal's structure and ground state.", "r²SCAN can choose the wrong magnetic order, or give one to a crystal that really has none."], "caution": "Some of these results are doubtful; see the notes after them.", "structure": {"cell": {"a": 10.8, "b": 6.475, "c": 5.108}, "sites": [["Cu", "4c", 0, 0.2209, 0.25], ["B", "8e", 0.2031, 0, 0], ["B", "8g", 0.1139, 0.6869, 0.25], ["O", "4c", 0, 0.576, 0.25], ["O", "8g", 0.2205, 0.5226, 0.25], ["O", "16h", 0.127, 0.1834, 0.5201]], "relaxed_in": "r²SCAN", "starting_structure": "a calculated one from the Materials Project"}, "values": {"refractive_index_at_long_wavelengths": 1.75, "electronic_permittivity": 3.06, "refractive_index_at_589_nm": 1.77, "refractive_index_at_589_nm_by_polarisation": {"along a": 1.77, "along b": 1.71, "along c": 1.83}, "birefringence_at_long_wavelengths": 0.101, "birefringence_at_589_nm": 0.117, "abbe_number": 57, "onset_of_direct_absorption_at_1_per_μm_eV": 4.6, "onset_above_band_gap_eV": 0.26, "onset_of_direct_absorption_at_10_per_μm_eV": 4.75, "direct_absorption_at_589_nm_per_μm": 0, "efficiency_of_an_ideal_solar_cell_0.5_μm_thick_by_direct_absorption_percent": 0.0}, "ground_state": {"method": "r²SCAN", "program": "dft", "energy_above_hull_meV_per_atom": 25, "magnetic_order": "antiferromagnetic"}, "notes_on_the_results": {"notes": ["Every transition is moved up by 2.54 eV, which makes the least direct gap 4.39 eV, as in HSE06. The band gap in HSE06 is 4.34 eV, and without phonons nothing is absorbed between the two.", "The transition across r²SCAN's least direct gap is forbidden or nearly so: its Kane energy 2|p|²/m is under 0.01 eV. No transition at that point up to 3.0 eV higher has a mean Kane energy of 1 eV.", "Some polarisation reaches 1 per μm at 4.58 eV, and at 4.70 eV all of them do, a spread of 0.12 eV. By axis, it is first reached at 4.60 eV along a, 4.66 eV along b and 4.58 eV along c.", "Up to 11 eV, the mean ε₂, smoothed, has peaks of 1.1 at 4.8 eV, 0.90 at 6.4 eV and 1.2 at 8.2 eV.", "The shift exceeds the gap that it corrects, so the strength of the absorption near the edge is uncertain. Where that absorption is strong, the index is uncertain too, even at long wavelengths. In a magnet one shift for all transitions is crude, and those within an ion's own shell, which colour many such crystals, are missing.", "The order of its spins splits polarisations that the given structure makes alike, so the spread of the onsets is unsure, and the birefringence may owe something to that order.", "The remaining notes are on the crystal's structure and ground state.", "Without a U, the gap in r²SCAN of a compound with moments on an open d shell can be several times too narrow."]}, "run_times": {"this_property": ["HSE06 single point with band energies (48 atoms, 24 k-points, bands at 1 k-point, spin-polarised): 6.7 min on 16 vCPUs (AMD EPYC).", "r²SCAN single point with independent-particle optics, 2 runs (48 atoms, 108 k-points, spin-polarised): 72 s (1 k-point for the optics, 59 empty bands) and 37 min (99 empty bands) on 16 vCPUs (Intel Xeon).", "Together these used 12 vCPU-hours."]}}